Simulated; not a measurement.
{"series": "Ions by the loss of Cp from SiCpClₙ, in the gas", "what_changes": "the number of Cl ligands, n", "about": "These values are gathered from the members' own records, and the series may have further members that aren't given here. A pair of members is compared in the methods that have both. The methods disagree on it if two put it in opposite orders, each by more than any stated margin, and it's otherwise too close to tell if one is within that margin. Signs are counted likewise. A percentage is null where the mean size is within the margin. Agreement between methods doesn't show that they're right.", "quantities": [{"quantity": "the threshold at 0 K of dissociative attachment, with the electron on what is lost, in eV", "methods_and_checks": ["A threshold is the least energy that an electron has to bring for the parts at rest, with no barrier or resonance calculated, and a negative one means that the step gives out energy. Single points in PySCF, in a triple-zeta basis with diffuse functions (quadruple zeta for CCSD(T)), on ωB97X-D3(BJ) structures, with a shared spin–orbit shift and, unless the value is vertical, zero-point energy. A member may never have been made. Each ion has the lowest form that any start reached. Other isomers weren't searched for, and may lie lower. Thresholds of attachment aren't checked against measurements."], "members": [{"member": "e⁻ + SiCp → Si + Cp⁻", "ωB97M-V": 1.3, "PBE0-D3(BJ)": 1.42, "r²SCAN-D4": 1.37, "B2GP-PLYP-D3(BJ)": 1.22, "CCSD(T)": 1.19}, {"member": "e⁻ + SiCpCl → SiCl + Cp⁻", "ωB97M-V": 1.45, "PBE0-D3(BJ)": 1.46, "r²SCAN-D4": 1.38, "B2GP-PLYP-D3(BJ)": 1.39, "CCSD(T)": 1.35}, {"member": "e⁻ + SiCpCl2 → SiCl2 + Cp⁻", "ωB97M-V": -0.68, "PBE0-D3(BJ)": -0.32, "r²SCAN-D4": -0.29, "B2GP-PLYP-D3(BJ)": -0.46, "CCSD(T)": -0.51}, {"member": "e⁻ + SiCpCl3 → SiCl3 + Cp⁻", "ωB97M-V": 1.46, "PBE0-D3(BJ)": 1.33, "r²SCAN-D4": 1.2, "B2GP-PLYP-D3(BJ)": 1.4, "CCSD(T)": 1.48}], "agreement": {"margin": 0.05, "all methods": {"on_each_member's_sign": {"agree": 4, "disagree": 0}, "on_each_pair's_order": {"agree": 3, "disagree": 2, "too_close_to_tell": 1}}, "PBE0-D3(BJ) against ωB97M-V": {"on_each_member's_sign": {"agree": 4, "disagree": 0}, "on_each_pair's_order": {"agree": 3, "disagree": 1, "too_close_to_tell": 2}, "mean_difference": 0.09, "mean_absolute_difference_as_percent_of_the_mean_size": 12.7, "mean_absolute_difference_in_changes_between_members_as_percent_of_their_mean_size": 24.0}, "r²SCAN-D4 against ωB97M-V": {"on_each_member's_sign": {"agree": 4, "disagree": 0}, "on_each_pair's_order": {"agree": 3, "disagree": 1, "too_close_to_tell": 2}, "mean_difference": 0.0325, "mean_absolute_difference_as_percent_of_the_mean_size": 16.2, "mean_absolute_difference_in_changes_between_members_as_percent_of_their_mean_size": 31.8}, "B2GP-PLYP-D3(BJ) against ωB97M-V": {"on_each_member's_sign": {"agree": 4, "disagree": 0}, "on_each_pair's_order": {"agree": 5, "disagree": 0, "too_close_to_tell": 1}, "mean_difference": 0.005, "mean_absolute_difference_as_percent_of_the_mean_size": 8.6, "mean_absolute_difference_in_changes_between_members_as_percent_of_their_mean_size": 13.7}, "CCSD(T) against ωB97M-V": {"on_each_member's_sign": {"agree": 4, "disagree": 0}, "on_each_pair's_order": {"agree": 5, "disagree": 0, "too_close_to_tell": 1}, "mean_difference": -0.005, "mean_absolute_difference_as_percent_of_the_mean_size": 8.2, "mean_absolute_difference_in_changes_between_members_as_percent_of_their_mean_size": 14.6}}}, {"quantity": "the threshold at 0 K of dissociative ionisation, in eV", "methods_and_checks": ["A threshold is the least energy that an electron has to bring for the parts at rest, with no barrier or resonance calculated, and a negative one means that the step gives out energy. Single points in PySCF, in a triple-zeta basis with diffuse functions (quadruple zeta for CCSD(T)), on ωB97X-D3(BJ) structures, with a shared spin–orbit shift and, unless the value is vertical, zero-point energy. A member may never have been made. Each ion has the lowest form that any start reached. Other isomers weren't searched for, and may lie lower. The check that follows covers only the members that are marked as within it. On 16 measured thresholds of dissociative ionisation (of halomethanes, three hydrides and three carbonyls), ωB97M-V is off by a mean of 0.25 eV (2.1%), which passes the limit of 3% that was set beforehand, as do its trends."], "members": [{"member": "e⁻ + SiCp → Si⁺ + Cp + 2 e⁻", "ωB97M-V": 10.97, "PBE0-D3(BJ)": 11.35, "r²SCAN-D4": 11.35, "B2GP-PLYP-D3(BJ)": 11.06, "CCSD(T)": 11.11}, {"member": "e⁻ + SiCpCl → SiCl⁺ + Cp + 2 e⁻", "ωB97M-V": 10.35, "PBE0-D3(BJ)": 10.64, "r²SCAN-D4": 10.55, "B2GP-PLYP-D3(BJ)": 10.5, "CCSD(T)": 10.46}, {"member": "e⁻ + SiCpCl2 → SiCl2⁺ + Cp + 2 e⁻", "ωB97M-V": 10.73, "PBE0-D3(BJ)": 10.87, "r²SCAN-D4": 10.73, "B2GP-PLYP-D3(BJ)": 10.87, "CCSD(T)": 10.92}, {"member": "e⁻ + SiCpCl3 → SiCl3⁺ + Cp + 2 e⁻", "ωB97M-V": 11.0, "PBE0-D3(BJ)": 11.01, "r²SCAN-D4": 10.87, "B2GP-PLYP-D3(BJ)": 11.07, "CCSD(T)": 11.13}], "agreement": {"margin": 0.05, "all methods": {"on_each_member's_sign": {"agree": 4, "disagree": 0}, "on_each_pair's_order": {"agree": 5, "disagree": 0, "too_close_to_tell": 1}}, "PBE0-D3(BJ) against ωB97M-V": {"on_each_member's_sign": {"agree": 4, "disagree": 0}, "on_each_pair's_order": {"agree": 5, "disagree": 0, "too_close_to_tell": 1}, "mean_difference": 0.205, "mean_absolute_difference_as_percent_of_the_mean_size": 1.9, "mean_absolute_difference_in_changes_between_members_as_percent_of_their_mean_size": 57.5}, "r²SCAN-D4 against ωB97M-V": {"on_each_member's_sign": {"agree": 4, "disagree": 0}, "on_each_pair's_order": {"agree": 5, "disagree": 0, "too_close_to_tell": 1}, "mean_difference": 0.112, "mean_absolute_difference_as_percent_of_the_mean_size": 1.6, "mean_absolute_difference_in_changes_between_members_as_percent_of_their_mean_size": 79.0}, "B2GP-PLYP-D3(BJ) against ωB97M-V": {"on_each_member's_sign": {"agree": 4, "disagree": 0}, "on_each_pair's_order": {"agree": 5, "disagree": 0, "too_close_to_tell": 1}, "mean_difference": 0.112, "mean_absolute_difference_as_percent_of_the_mean_size": 1.0, "mean_absolute_difference_in_changes_between_members_as_percent_of_their_mean_size": 13.2}, "CCSD(T) against ωB97M-V": {"on_each_member's_sign": {"agree": 4, "disagree": 0}, "on_each_pair's_order": {"agree": 5, "disagree": 0, "too_close_to_tell": 1}, "mean_difference": 0.143, "mean_absolute_difference_as_percent_of_the_mean_size": 1.3, "mean_absolute_difference_in_changes_between_members_as_percent_of_their_mean_size": 11.4}}}, {"quantity": "the threshold at 0 K of dissociative attachment, with the electron on what remains, in eV", "methods_and_checks": ["A threshold is the least energy that an electron has to bring for the parts at rest, with no barrier or resonance calculated, and a negative one means that the step gives out energy. Single points in PySCF, in a triple-zeta basis with diffuse functions (quadruple zeta for CCSD(T)), on ωB97X-D3(BJ) structures, with a shared spin–orbit shift and, unless the value is vertical, zero-point energy. A member may never have been made. Each ion has the lowest form that any start reached. Other isomers weren't searched for, and may lie lower. Thresholds of attachment aren't checked against measurements."], "members": [{"member": "e⁻ + SiCp → Si⁻ + Cp", "ωB97M-V": 1.8, "PBE0-D3(BJ)": 1.71, "r²SCAN-D4": 1.53, "B2GP-PLYP-D3(BJ)": 1.8, "CCSD(T)": 1.59}, {"member": "e⁻ + SiCpCl → SiCl⁻ + Cp", "ωB97M-V": 2.12, "PBE0-D3(BJ)": 1.89, "r²SCAN-D4": 1.7, "B2GP-PLYP-D3(BJ)": 2.06, "CCSD(T)": 1.93}, {"member": "e⁻ + SiCpCl2 → SiCl2⁻ + Cp", "ωB97M-V": 0.03, "PBE0-D3(BJ)": 0.11, "r²SCAN-D4": 0.05, "B2GP-PLYP-D3(BJ)": 0.21, "CCSD(T)": 0.14}, {"member": "e⁻ + SiCpCl3 → SiCl3⁻ + Cp", "ωB97M-V": 0.22, "PBE0-D3(BJ)": 0.27, "r²SCAN-D4": 0.2, "B2GP-PLYP-D3(BJ)": 0.39, "CCSD(T)": 0.38}], "agreement": {"margin": 0.05, "all methods": {"on_each_member's_sign": {"agree": 3, "disagree": 0, "too_close_to_tell": 1}, "on_each_pair's_order": {"agree": 6, "disagree": 0}}, "PBE0-D3(BJ) against ωB97M-V": {"on_each_member's_sign": {"agree": 3, "disagree": 0, "too_close_to_tell": 1}, "on_each_pair's_order": {"agree": 6, "disagree": 0}, "mean_difference": -0.0475, "mean_absolute_difference_as_percent_of_the_mean_size": 10.8, "mean_absolute_difference_in_changes_between_members_as_percent_of_their_mean_size": 13.6}, "r²SCAN-D4 against ωB97M-V": {"on_each_member's_sign": {"agree": 3, "disagree": 0, "too_close_to_tell": 1}, "on_each_pair's_order": {"agree": 6, "disagree": 0}, "mean_difference": -0.173, "mean_absolute_difference_as_percent_of_the_mean_size": 17.5, "mean_absolute_difference_in_changes_between_members_as_percent_of_their_mean_size": 20.0}, "B2GP-PLYP-D3(BJ) against ωB97M-V": {"on_each_member's_sign": {"agree": 3, "disagree": 0, "too_close_to_tell": 1}, "on_each_pair's_order": {"agree": 6, "disagree": 0}, "mean_difference": 0.0725, "mean_absolute_difference_as_percent_of_the_mean_size": 9.8, "mean_absolute_difference_in_changes_between_members_as_percent_of_their_mean_size": 11.3}, "CCSD(T) against ωB97M-V": {"on_each_member's_sign": {"agree": 3, "disagree": 0, "too_close_to_tell": 1}, "on_each_pair's_order": {"agree": 6, "disagree": 0}, "mean_difference": -0.0325, "mean_absolute_difference_as_percent_of_the_mean_size": 16.1, "mean_absolute_difference_in_changes_between_members_as_percent_of_their_mean_size": 18.0}}}]}